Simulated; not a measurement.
{"formula": "LiNbO3", "space_group": "R-3c", "property": "large polarons", "method": {"name": "r²SCAN, by Fröhlich's model and Feynman's solution of it, from the band masses, the Born charges and the vibrations at Γ", "program": "dft", "known_error": "In our tests on six simple semiconductors and halides, the electrons' coupling lay within 20% of the value that follows from measurements in five (listed by Devreese, arXiv:cond-mat/0004497) and was half of it in CuCl (whose measured phonon we took from memory), and holes, edges of d or f bands and compounds of Pb, Bi or Po weren't tested."}, "notes": ["The remaining notes are on the crystal's structure and ground state.", "The gap in r²SCAN is typically 20 to 30% too narrow, by our tests."], "caution": "Some of these results are doubtful; see the notes after them.", "values": {"electron_frohlich_coupling": null, "electron_polaron_binding_meV": null, "electron_polaron_mass_m_e": null, "hole_frohlich_coupling": null, "hole_polaron_binding_meV": null, "hole_polaron_mass_m_e": null, "mean_longitudinal_polar_phonon_meV": null}, "structure": {"cell": {"a": 5.185, "c": 13.689}, "sites": [["Li", "6a", 0, 0, 0.25], ["Nb", "6b", 0, 0, 0], ["O", "18e", 0.3785, 0, 0.25]], "relaxed_in": "r²SCAN", "starting_structure": "a calculated one from the Materials Project"}, "ground_state": {"method": "r²SCAN", "program": "dft", "energy_above_hull_meV_per_atom": 32, "magnetic_order": "none"}, "notes_on_the_results": {"notes": ["A vibration at Γ is imaginary, at 217i cm⁻¹, so the crystal would distort. That vibration's kinetic energy is 57% O, 26% Li and 16% Nb. The model can't be solved with that vibration. ε∞, which doesn't depend on the vibrations, is 5.73.", "The remaining notes are on the crystal's structure and ground state.", "The crystal lies 32 meV per atom above another structure of this formula, a measured one (COD 2101175) in space group R3c."]}, "run_times": {"this_property": ["r²SCAN DFPT Γ-point phonons, permittivity and Born charges with their ground state (10 atoms, 108 k-points, 144-point k-mesh for the field's response in a reduced basis): 73 s on 16 vCPUs (Intel Xeon).", "r²SCAN single point with band energies, 4 runs (10 atoms, 108 k-points): from 2 s (bands at 3 k-points) to 10 s (bands at 197 k-points) on 4 vCPUs (Intel Xeon), summing to 23 s.", "Together these used 21 vCPU-minutes."]}}